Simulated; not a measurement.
{"formula": "GaPOSe3", "space_group": "P1", "property": "orbital make-up of the electronic states", "method": {"name": "r²SCAN, with Löwdin's projections of the states", "program": "our DFT code", "known_error": "In our tests on 61 crystals, our DFT code and VASP agreed within 0.05 eV on a centre and 1 point on a share nine times in ten, but another choice of orbitals often changes a share by 10 to 60% of itself, and typically moves a centre by 0.1 eV, or by 0.3 for an early metal's d and 0.7 for a metal's p."}, "notes": ["Our DFT code projects the states on free atoms' orbitals, made orthogonal by Löwdin's method, and our own script averages over energy, so counts and shares are approximate.", "A shell's centre is the mean energy of the middle 80% of its filled states, over all its element's atoms, and its marks are the means around their 10% and 90% points. Its count includes its share of the bonds, so a formally empty shell has one too.", "What a shell has below the lowest energy that is counted, as in the 2s bands of N, O and F, is left out, so its count can be short.", "Energies are from the valence-band top, and states are counted down to −12 eV, or −17 for Ga 4s. A shell may have gaps between its marks, so its centre is a mean and needn't be a level. Weight in a distant band can pull a mark far out, and the centre too.", "The shares of the highest filled and the lowest empty state are means over any states that are degenerate with them. Those within 0.3 eV can differ, since a flatter band nearby can outweigh that state.", "The rest of the states lies in shells that aren't named, such as most elements' outer s, or in no orbital, as between the atoms.", "These states are calculated without spin–orbit coupling, which would split Se 4p.", "The remaining notes are on the crystal's structure and ground state.", "The gap in r²SCAN is typically 20 to 30% too narrow, by our tests."], "values": {"filled_shells": {"Ga 4s": {"electrons_per_atom": 0.9, "centre_eV": -7.19, "lower_mark_eV": -13.3, "upper_mark_eV": -3.2}, "Ga 4p": {"electrons_per_atom": 1.2, "centre_eV": -3.66, "lower_mark_eV": -7.8, "upper_mark_eV": -1.1}, "P 3p": {"electrons_per_atom": 1.8, "centre_eV": -5.25, "lower_mark_eV": -6.9, "upper_mark_eV": -2.3}, "O 2p": {"electrons_per_atom": 4.9, "centre_eV": -4.77, "lower_mark_eV": -8.5, "upper_mark_eV": -2.3}, "Se 4p": {"electrons_per_atom": 4.3, "centre_eV": -2.19, "lower_mark_eV": -5.8, "upper_mark_eV": -0.4}}, "shares_within_0.3_eV_of_the_valence_band_top_percent": {"Se 4p": 92, "O 2p": 2, "Ga 4p": 1, "P 3p": 1, "Ga 4s": 1, "the rest": 3}, "shares_within_0.3_eV_of_the_conduction_band_bottom_percent": {"Se 4p": 48, "Ga 4p": 8, "P 3p": 8, "Ga 4s": 6, "O 2p": 2, "the rest": 29}, "shares_of_the_highest_filled_state_percent": {"Se 4p": 95, "O 2p": 2, "Ga 4p": 1, "the rest": 2}, "shares_of_the_lowest_empty_state_percent": {"Se 4p": 49, "Ga 4s": 8, "P 3p": 7, "Ga 4p": 6, "O 2p": 2, "the rest": 29}}, "structure": {"cell": {"a": 5.493, "b": 6.012, "c": 5.871, "alpha": 120.26, "beta": 114.47, "gamma": 91.11}, "sites": [["Ga", "1a", 0, 0, 0], ["P", "1a", 0.7765, 0.2342, 0.4752], ["O", "1a", 0.8692, 0.0199, 0.2645], ["Se", "1a", 0.1396, 0.6033, 0.7884], ["Se", "1a", 0.4217, 0.3521, 0.2522], ["Se", "1a", 0.6294, 0.1032, 0.6981]], "relaxed_in": "r²SCAN", "starting_structure": "a calculated one from the Open Quantum Materials Database"}, "ground_state": {"method": "r²SCAN", "program": "our DFT code", "energy_above_hull_meV_per_atom": 96, "magnetic_order": "none"}, "run_times": {"this_property": ["Our DFT code, r²SCAN single point with density of states (6 atoms, 150 k-points, 1,452-point k-mesh for the density of states): 40 s on 16 vCPUs (AMD EPYC)."]}}